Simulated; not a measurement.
{"formula": "PbS", "space_group": "Fm-3m", "property": "a first look at the phonon spectrum and its stability", "method": {"name": "harmonic phonons in a learned potential, starting from the crystal as relaxed in r²SCAN+rVV10", "program": "the learned potential PET-MAD", "settings": {"potential": "PET-MAD"}, "run_in": "PET-MAD", "by_quantity": ["standard entropy: PET-MAD, harmonic, on a structure that the potential relaxed and DFT didn't, at 298 K", "heat capacity: PET-MAD, harmonic, at constant volume, on a structure that the potential relaxed and DFT didn't, at 298 K", "highest phonon at Γ without LO–TO splitting: PET-MAD, harmonic, on a structure that the potential relaxed and DFT didn't"], "in_general": "The potential, and not DFT, relaxes the crystal. Force constants come from moving each atom in a supercell. A potential has no electric fields or spins, so the LO–TO splitting is missing. In PET-MAD, 14 of 217 non-magnetic crystals known at room temperature have imaginary modes, and nine in ten of the stable ones' entropies lie within 8% of measured ones (CRC Handbook; Robie and Hemingway, 1995). The potential gives the forces, and no DFT is run. Our own scripts relax the crystal, and find the force constants and frequencies at the calculated wavevectors. phonopy interpolates, and the scripts sum over its modes."}, "notes": ["Harmonic phonons in the learned potential PET-MAD, which learned r²SCAN, from moving each atom in a supercell at least 20 Å across. The potential itself relaxed the crystal, to 26.77 Å³ per atom, and every value here is for that structure, which DFT didn't relax. The potential has no electric fields, so a polar insulator's LO–TO splitting is missing, and the top of its spectrum may be too low.", "Dispersion: every mode's frequency in cm⁻¹ along three lines from Γ, in the reciprocal axes of the conventional cell, up to the wave that doubles the primitive cell. A point with * is interpolated."], "structure": {"cell": {"a": 5.941}, "sites": [["Pb", "4a", 0, 0, 0], ["S", "4b", 0.5, 0.5, 0.5]], "relaxed_in": "r²SCAN+rVV10", "starting_structure": "a measured one from the Crystallography Open Database"}, "values": {"has_no_imaginary_phonon_by_a_learned_potential": true, "lowest_optical_phonon_at_Γ_(negative_if_imaginary)_by_a_learned_potential_in_cm⁻¹": 74, "highest_phonon_at_Γ_without_the_LO_shift_by_a_learned_potential_in_cm⁻¹": 74, "lowest_phonon_among_the_waves_that_double_the_cell_(negative_if_imaginary)_by_a_learned_potential_in_cm⁻¹": 33, "most_imaginary_phonon_(negative_or_0_if_there_is_none)_by_a_learned_potential_in_cm⁻¹": 0, "top_of_the_phonon_spectrum_by_a_learned_potential_in_cm⁻¹": 253, "mean_phonon_frequency_by_a_learned_potential_in_cm⁻¹": 107, "ratio_of_the_lowest_phonon_gap's_upper_edge_to_its_lower_(1_if_there_is_no_gap)_by_a_learned_potential": 1, "zero-point_energy_by_a_learned_potential_in_meV_per_atom": 20.0, "vibrational_entropy_at_298_K_by_a_learned_potential_in_J/(K·mol_of_atoms)": 46.5, "harmonic_heat_capacity_at_298_K_by_a_learned_potential_in_J/(K·mol_of_atoms)": 24.2}, "notes_on_the_results": {"notes": ["Stability: no mode is imaginary at the wavevectors that were calculated, and the interpolation finds none between them, though it can miss a weak instability to a uniform strain.", "At Γ the optical modes are at 74 (×3) cm⁻¹. The whole spectrum's top is 253 cm⁻¹.", "On the zone's boundary, where a wave doubles the cell, the lowest mode at each point is 33 cm⁻¹ at X and 47 cm⁻¹ at L. The softest has 77% of its kinetic energy on Pb and 23% on S, and moves the atoms mostly along the wavevector. S moves furthest.", "The spectrum has no gap wider than 6 cm⁻¹.", "The mean frequency is 107 cm⁻¹. By element it is 57 for Pb and 157 for S. At 298 K the root-mean-square displacement along one axis is 0.124 Å for Pb and 0.123 Å for S.", "The zero-point energy is 20.0 meV per atom, and the vibrational free energy, with it, is −64 meV per atom at 298 K, −240 at 600 K and −532 at 1000 K. At 298 K the entropy is 46.5 and the heat capacity at constant volume 24.2 J/(K·mol of atoms), which is 97% of 3R. These leave out anharmonicity, thermal expansion and any part of the electrons or spins.", "Along (ζ, 0, 0), ζ = 0: 0 (×3), 74 (×3); ζ = 1/4*: 25 (×2), 50, 85 (×2), 212; ζ = 1/2: 34 (×2), 74 (×2), 78, 216; ζ = 3/4*: 38 (×2), 69, 73 (×2), 169; ζ = 1: 33, 39 (×2), 73 (×2), 89.", "Along (ζ, ζ, 0), ζ = 0: as above; ζ = 1/4: 28, 32, 63, 75, 156, 245; ζ = 1/2: 44, 46, 78, 93, 184, 225; ζ = 3/4: 40, 45, 72, 86, 154, 188; ζ = 1: 33, 39 (×2), 73 (×2), 89.", "Along (ζ, ζ, ζ), ζ = 0: as above; ζ = 1/8*: 25 (×2), 40, 112 (×2), 187; ζ = 1/4*: 37 (×2), 69, 160 (×2), 245; ζ = 3/8*: 44 (×2), 99, 181 (×2), 235; ζ = 1/2: 47 (×2), 108, 186 (×2), 238."]}, "run_times": {"this_calculation": ["The learned potential PET-MAD, relaxation, and finite-displacement phonons in a supercell (256 atoms, 12 displacements): 15 s on 4 vCPUs (AMD EPYC).", "phonopy, phonon spectrum and thermal properties from given force constants (2 atoms): 2 s on 4 vCPUs (AMD EPYC).", "phonopy, phonon dispersion from given force constants (2 atoms): 2 s on 4 vCPUs (AMD EPYC).", "Together these used 76 vCPU-seconds."]}}